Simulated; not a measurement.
{"step": "cyclo[CH(SiI3)CHCHCHCH]* → cyclo[CH(SiI2)CHCHCHCH]* + I*", "face": "PtSi(011)", "about": "Part of a network of reactions for the thermal atomic layer deposition of PtSi on itself. The slab was cut from the crystal at rev-vdW-DF2's lattice (a = 5.657, b = 3.626, c = 5.967 Å), and is 8.2 Å thick, with its lowest 50% of atoms held and Si outermost. In rev-vdW-DF2 it had the lowest surface energy of 37 endings of 9 low-index faces that aren't polar, each in its smallest cell, at chemical potentials midway between those of the film's equilibria with its two neighbouring solids. In rev-vdW-DF2's tests of this slab with Cl, CO and an adatom, a finer k-mesh than the energies' moved an energy of adsorption by up to 0.02 eV (1.4%), and more held layers by 0.11 eV (9.7%), where the percentages are of those energies' mean size.", "method": "Plane-wave PAW DFT in our DFT code. rev-vdW-DF2 made the structures and vibrations, from starts that learned potentials proposed, and r²SCAN+rVV10, optB88-vdW and RPBE are single points on those structures. optB88-vdW is close kin to rev-vdW-DF2, so their agreement shows little, and RPBE has no dispersion, so it binds large fragments too weakly. A star marks what is adsorbed. Each fragment is alone in its cell on a clean face, where a film that grows is crowded and rough. Energies are electronic, with no zero-point energy unless they say so. The slab is Pt48Si48, with its lowest 48 atoms held, in a cell of 1.58 nm² by 27.5 Å, with a dipole correction. Its k-mesh is 2×2 shifted for structures and 2×2 shifted for energies, which are extrapolated from a Gaussian smearing of 0.2 eV. Each energy had a search for lower electronic states. rev-vdW-DF2's also tested for a magnet, and the other methods have spin only where it found one. Wavenumbers are with the slab held still, so by the reduced mass the stretch of a bond to one of its atoms is too low, by up to about half where that atom is much the lighter. Reactants and products are each at their lowest found, and apart, from runs that aren't among those timed here. For a metal complex that any cycle doses, a whole silane, H2, O2, O3 and N2O, that is only among the forms in which it lands from the gas. Free molecules and solids were relaxed in rev-vdW-DF2 too, in cells and meshes of their own, and each method has one cutoff for them and the slab. Atoms count as bonded within 1.22 times the sum of their covalent radii plus 0.1 Å, and hollows of different stacking aren't told apart.", "search": "The learned potential PET-MAD began 18 scans and 40 guesses with the bonds half made, and refined the lowest, which it also tried at 24 other places. Another learned potential climbed from 32 copies of the lowest tops. DFT tried 2 of the lowest paths, and a lower one may exist. Moves between sites and conformers are taken to be faster than the step. One calculator jumped between all these structures, which is the likely cause of any warning on its trajectory's energy.", "known_errors": ["Against 15 barriers of small molecules on Ru, Rh, Ir and NiAl, derived from measurements (three are those of functionals that match molecular beams, one of them RPBE), the mean absolute error was 0.41 eV (46% of the mean size) in rev-vdW-DF2, 0.50 (55%) in r²SCAN+rVV10, 0.35 (39%) in optB88-vdW and 0.16 (18%) in RPBE. On average rev-vdW-DF2 put the 7 from the gas 0.56 eV (77%) too low, the 5 splittings on the surface 0.29 eV (31%) too low and the 3 recombinations 0.28 eV (22%) too high. In rev-vdW-DF2, 29 differences between them of over 0.2 eV (0.87 on average) were 58% off, and 86% had the right sign. So rev-vdW-DF2 missed our pass mark (0.2 eV and 25%, with differences under 50% off and 85% right in sign). RPBE met it. Trends between faces are barely tested. No measured case had a halogen, a precursor or a large ligand, or was on Mo or a silicide.", "A random 162 steps were searched again on PET-MAD alone, about three times as hard and from another seed. In rev-vdW-DF2 its top was over 0.1 eV lower (about 14% of a typical barrier) in 24, and that much higher in 11. Only 10 of the lower ones were converged saddles that lead to the products, and those were at most 0.5 eV lower.", "As a test of the program alone, VASP made r²SCAN+rVV10 single points on the same structures for 1099 steps of smaller fragments without spin. Its barriers differed from our DFT code's by a mean 0.004 eV (0.6% of their mean size), and by at most 0.03."], "outcome": "The top is a saddle that was converged on DFT's forces, with a negative curvature along its mode. DFT relaxations from its two sides gave the structures before and after it. Those could stop at 0.05 eV/Å, so either may be a shelf and no true minimum.", "top_above_the_reactants_eV": {"rev-vdW-DF2": 0.56, "r²SCAN+rVV10": 0.67, "optB88-vdW": 0.61, "RPBE": 0.8, "range": "0.24 eV, 36% of their mean size (0.11 eV without RPBE)"}, "top_above_the_free_molecule_eV": {"rev-vdW-DF2": -1.78, "r²SCAN+rVV10": -2.06, "optB88-vdW": -1.82, "RPBE": -0.02, "range": "2.04 eV, 144% of their mean size (0.28 eV without RPBE)", "signs": "too near zero to tell"}, "reaction_energy_eV": {"rev-vdW-DF2": -1.23, "r²SCAN+rVV10": -1.34, "optB88-vdW": -1.14, "RPBE": -0.71, "range": "0.63 eV, 57% of their mean size (0.20 eV without RPBE)", "signs": "agree"}, "rates": {"about": "By transition-state theory, at kT/h over the highest in free energy of the top and the two sides, with no tunnelling, diffusion or count of equivalent paths. Where two fragments meet, a constant is per site, and is to be multiplied by both coverages. The adsorbate's atoms vibrate harmonically on a rigid slab, with imaginary modes and those under 50 cm⁻¹ raised to that, which understates the entropy of what is loosely bound.", "°C": [200, 300, 400], "forward": {"rev-vdW-DF2_zero_point_change_to_the_top_eV": -0.04, "rev-vdW-DF2_prefactor_over_the_top_at_300_°C_per_s": "4.7e+12", "log10_rate_constant_per_s": {"rev-vdW-DF2": [7.0, 8.1, 8.8], "r²SCAN+rVV10": [5.9, 7.1, 8.0], "optB88-vdW": [6.6, 7.7, 8.5], "RPBE": [4.5, 6.0, 7.0], "range": [2.5, 2.1, 1.8], "range_without_RPBE": [1.1, 1.0, 0.8]}}, "backward": {"rev-vdW-DF2_zero_point_change_to_the_top_eV": -0.03, "rev-vdW-DF2_prefactor_over_the_top_at_300_°C_per_s": "6.0e+12", "log10_rate_constant_per_s": {"rev-vdW-DF2": [-6.0, -2.7, -0.4], "r²SCAN+rVV10": [-8.4, -4.7, -2.1], "optB88-vdW": [-5.5, -2.3, 0.0], "RPBE": [-3.1, -0.3, 1.7], "range": [5.3, 4.4, 3.8], "range_without_RPBE": [2.9, 2.4, 2.1]}}, "from_the_gas": {"about": "Of an ideal gas that is trapped at every collision, and then either leaves or takes this step, on 15 sites a nm².", "collisions_per_site_and_s_at_10_Pa": [3700.0, 3400.0, 3100.0], "log10_chance_per_collision": {"rev-vdW-DF2": [0.0, 0.0, 0.0], "r²SCAN+rVV10": [0.0, 0.0, 0.0], "optB88-vdW": [0.0, 0.0, 0.0], "RPBE": [-7.5, -7.4, -7.3], "range": [7.5, 7.4, 7.3], "range_without_RPBE": [0.0, 0.0, 0.0]}}}, "in_rev-vdW-DF2": {"apart": {"cyclo[CH(SiI3)CHCHCHCH]*": "C to 1 Si (×2)", "I*": "I to 1 Si", "cyclo[CH(SiI2)CHCHCHCH]*": "I to 1 Si; Si to 1 Pt; C to 1 Si (×2)"}, "along_the_path": {"before": {"eV_against_the_top_on_the_structures_mesh": -0.56, "parting_I1–Si2_Å": 2.48, "bonded": "C to 1 Si (×2)"}, "top": {"eV_against_the_top_on_the_structures_mesh": 0.0, "parting_I1–Si2_Å": 2.96, "bonded": "I to 1 Si (×2); C to 1 Si (×2)"}, "after": {"eV_against_the_top_on_the_structures_mesh": -0.54, "parting_I1–Si2_Å": 5.3, "bonded": "I to 1 Si (×2); C to 1 Si (×2)"}}, "at_the_top": {"bonds_to_the_slab_Å": {"I1–Si(s)": [2.65], "I3–Si(s)": [2.9], "C7–Si(s)": [1.98], "C13–Si(s)": [1.96]}, "own_bonds_Å": {"I1–Si2": 2.96, "Si2–I3": 2.65, "Si2–I4": 2.52, "Si2–C5": 1.94, "C5–C7": 1.56, "C7–C9": 1.5, "C9–C11": 1.35, "C5–C13": 1.55, "C11–C13": 1.5}, "bader_charge_e": -1.34, "bader_charges_e": {"I1": -0.26, "Si2": 1.25, "I3": -0.31, "I4": -0.42, "C5": -0.61, "C7": -0.55, "C9": -0.03, "C11": -0.04, "C13": -0.57}, "work_function_eV": {"clean": 5.07, "with_it": 4.96}, "largest_move_of_a_slab_atom_Å": 0.17, "wavenumbers_cm-1": "41i 23 26 34 46 57 73 80 86 116 132 196 209 266 286 332 351 491 630 676 731 750 766 857 888 913 966 989 1027 1061 1095 1132 1157 1203 1221 1314 1559 2773 2949 2953 3096 3116", "structure_Å": "I1 0.00 0.00 2.38; Si2 2.82 0.24 3.26; I3 2.93 2.71 2.32; I4 4.16 0.41 5.38; C5 3.89 -0.63 1.89; H6 3.42 -0.13 1.01; C7 5.44 -0.44 1.89; H8 5.80 0.43 2.46; C9 5.94 -1.76 2.39; H10 6.97 -1.93 2.68; C11 4.98 -2.71 2.36; H12 5.12 -3.76 2.62; C13 3.68 -2.17 1.83; H14 2.78 -2.53 2.35; Si(s) -1.19 0.22 0.02; Si(s) 1.34 2.79 -0.10; Si(s) 5.98 -0.18 0.00; Si(s) 3.62 -2.71 -0.05"}}, "notes": ["cyclo[CH(SiI3)CHCHCHCH]* is taken as it lands from the gas, with no full bond from its Si to the slab. A form with one may be much lower, and may be the one in which it lands on another face."], "run_times": ["a search for a fragment's poses with the learned potential PET-MAD (110 atoms): 1,013 s on 16 vCPUs (AMD EPYC).", "a search for a step's saddles with the learned potential PET-MAD (110 atoms): 959 s on 16 vCPUs (Intel Xeon).", "rev-vdW-DF2 search for a saddle and its ends in our DFT code, with the learned potential PET-MAD choosing the steps (110 atoms): 3,581 s on 16 vCPUs (Intel Xeon).", "rev-vdW-DF2 relaxation of a slab in our DFT code (96 atoms): 43 s on 16 vCPUs (AMD EPYC).", "rev-vdW-DF2 single point on a slab in our DFT code, with a search for lower electronic states, 3 runs (96 to 110 atoms): 36 to 824 s each on 16 vCPUs (AMD EPYC, Intel Xeon).", "r²SCAN+rVV10 single point on a slab in our DFT code, with a search for lower electronic states, 2 runs (96 to 110 atoms): 139 to 617 s each on 16 vCPUs (AMD EPYC, Intel Xeon).", "optB88-vdW single point on a slab in our DFT code, with a search for lower electronic states, 2 runs (96 to 110 atoms): 39 to 57 s each on 16 vCPUs (AMD EPYC).", "RPBE single point on a slab in our DFT code, with a search for lower electronic states, 2 runs (96 to 110 atoms): 25 to 141 s each on 16 vCPUs (AMD EPYC, Intel Xeon).", "searches for saddles and their ends with a learned potential, and not DFT (110 atoms): 38 s on one shared H100.", "rev-vdW-DF2 force constants of an adsorbate by finite differences in our DFT code, 3 runs (110 atoms): 638 to 2,234 s each on 16 vCPUs (AMD EPYC, Intel Xeon)."]}